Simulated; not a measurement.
{"formula": "MgMn6As4", "space_group": "P-6m2", "property": "relaxed structure and formation energy", "method": {"name": "r²SCAN", "program": "dft", "known_error": "On magnetic metals in our tests, it missed measured formation enthalpies by 0.08 eV per atom and volumes by 2% on average. Its competing phases and elements may have used any of our builds. Put on one zero, their energies agreed within 0.13 meV per atom in nine of ten, but about one magnetic run in fifty ended in another state."}, "notes": ["A learned potential took the relaxation's first steps, and DFT finished it. No distortion of lower symmetry was looked for, except any that an order of spins or orbitals brings, so the crystal may be unstable against one.", "The hull is built from a list of measured and predicted phases of these elements, in the same method. Most of those were relaxed by a learned potential and then loosely by DFT, which in a few left the potential's cell as it was.", "In our tests the cohesive energies of 22 transition metals missed by 0.4 eV per atom on average, and a compound carries its elements' errors in proportion.", "The states at the Fermi level are averaged over about 0.1 eV.", "A label such as Mn1 counts that element's sites, in the structure's order.", "Our list of phases has no other structure of this formula, so none was compared.", "A non-collinear magnetic order, of which none was calculated, may be lower.", "r²SCAN can give a metal moments that are too large, or that the real one lacks, and can choose the wrong order.", "r²SCAN's large moments on Mn made several metals' volumes over 5% too large in our tests."], "caution": "Some of these results are doubtful; see the notes after them.", "values": {"formation_energy_eV_per_atom": -0.39, "energy_above_hull_meV_per_atom": 61, "cohesive_energy_eV_per_atom": 3.35, "band_gap_eV": 0.0, "states_at_fermi_level_per_eV_per_atom": 0.5, "unenhanced_sommerfeld_coefficient_mJ_per_K2_per_mol_of_atoms": 1.18, "density_g_per_cm3": 6.0, "volume_Å3_per_atom": 16.44, "magnetic_order": "ferrimagnetic", "kind_of_order_is_decided_in_this_method": false, "net_moment_μB_per_formula_unit": 0.5, "dimensions_of_bonding": 3, "is_polar": false, "nearest_neighbours_Å": {"Mn–As": 2.45, "Mg–As": 2.93}, "neighbours": {"Mg": "6 As at 2.93 Å [MgAs₆ trigonal prism]", "Mn1": "5 As (4 at 2.65 and 1 at 2.67 Å) and 6 Mn (2 at 2.88 and 4 at 2.99 Å)", "Mn2": "4 As (2 at 2.45 and 2 at 2.53 Å) and 6 Mn at 2.99 Å [MnAs₄ tetrahedron, angles 94 to 114°]", "As1": "9 Mn (6 at 2.53 and 3 at 2.67 Å)", "As2": "6 Mn (2 at 2.45 and 4 at 2.65 Å) and 2 Mg at 2.93 Å"}, "shortest_distances_of_other_pairs_Å": {"Mg–Mn": 3.2, "Mg–Mg": 3.71}, "lowest_mixture_of_other_formulas": [{"formula": "Mn2As", "space_group": "P4/nmm", "share_of_atoms": 0.545, "formation_energy_eV_per_atom": -0.364, "structure_is_from": "the Materials Project"}, {"formula": "MgMn2As2", "space_group": "P-3m1", "share_of_atoms": 0.455, "formation_energy_eV_per_atom": -0.556, "structure_is_from": "our own calculations"}], "energy_above_that_mixture_meV_per_atom": 61}, "structure": {"cell": {"a": 7.503, "c": 3.709}, "sites": [["Mg", "1a", 0, 0, 0], ["Mn", "3j", 0.5389, 0.4611, 0], ["Mn", "3k", 0.2007, 0.7993, 0.5], ["As", "1c", "1/3", "2/3", 0], ["As", "3k", 0.8258, 0.1742, 0.5]], "relaxed_in": "r²SCAN", "before_relaxation": {"source": "a calculated one from the Alexandria database", "space_group": "P-6m2", "cell": {"a": 7.222, "c": 3.521}, "sites": [["Mg", "1a", 0, 0, 0], ["Mn", "3j", 0.5319, 0.4681, 0], ["Mn", "3k", 0.2022, 0.7978, 0.5], ["As", "1c", "1/3", "2/3", 0], ["As", "3k", 0.8195, 0.1805, 0.5]]}}, "notes_on_the_results": {"notes": ["Through its 6 As, Mg shares faces with 2 Mg, edges with 12 Mn, and corners with 12 Mn. Through its 5 As, Mn1 shares edges with 2 Mg and 8 Mn, and corners with 4 Mg and 12 Mn (Mn–As–Mn 120 to 133°). Through its 4 As, Mn2 shares edges with 2 Mg and 6 Mn, and corners with 14 Mn (Mn–As–Mn 94 to 140°).", "The formation energy is relative to hcp Mg, antiferromagnetic δ-Mn (lower in r²SCAN than its usual form) and black As (not its usual form).", "The magnetic order is undecided, since the lowest states are too close to rank with confidence.", "In its magnetic order, a distortion strains the crystal by up to 0.3% and shifts atoms by up to 0.10 Å, which is averaged out in the structure that is given."]}, "run_times": {"relaxation_and_ground_state": ["The learned potential PET-OMat, first guess at the structure, which DFT may not use (11 atoms): 12 s on 4 vCPUs (Intel Xeon).", "r²SCAN single point, 10 runs (11 atoms, spin-polarised): from 9 s (54 k-points) to 32 s (396 k-points, light settings) on 4 vCPUs (AMD EPYC), summing to 3.6 min.", "r²SCAN single point, 26 runs (spin-polarised): from 11 s (11 atoms, 396 k-points, light settings) to 70 s (22 atoms, 336 k-points) on 16 vCPUs (AMD EPYC), summing to 11 min.", "r²SCAN relaxation, 7 runs (spin-polarised): from 18 s (11 atoms, 250 k-points, 5 steps) to 2.9 min (22 atoms, 5×5×5 k-mesh, 7 steps) on 16 vCPUs (AMD EPYC), summing to 6.7 min.", "r²SCAN single point with band energies (11 atoms, 672 k-points, bands at 217 k-points, spin-polarised): 55 s on 16 vCPUs (AMD EPYC).", "Together these used 5.2 vCPU-hours."]}}